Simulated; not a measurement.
{"formula": "BaO2", "space_group": "C2/c", "property": "band gap", "method": {"name": "HSE06, without phonons or spin–orbit coupling, but for the values that name the coupling", "program": "dft"}, "notes": ["Coordinates of k are in the reciprocal axes of the conventional cell."], "values": {"band_gap_eV": 4.99, "gap_type": "indirect", "valence_top_at": "zone-boundary point k = (0.5, 0.5, −0.5)", "conduction_bottom_at": "zone-boundary point k = (0.5, 0.5, 0)", "least_direct_gap_eV": 5.12, "least_direct_gap_at": "zone-boundary point k = (0.5, 0.5, 0)", "band_gap_with_spin_orbit_eV": 4.99}, "structure": {"cell": {"a": 6.978, "b": 4.308, "c": 6.764, "beta": 101.95}, "sites": [["Ba", "4e", 0, 0.1712, 0.25], ["O", "8f", 0.1882, 0.371, 0.9433]], "relaxed_in": "r²SCAN", "starting_structure": "a calculated one from the Alexandria database"}, "ground_state": {"method": "r²SCAN", "program": "dft", "energy_above_hull_meV_per_atom": 32, "band_gap_eV": 3.89, "magnetic_order": "none"}, "notes_on_the_results": {"notes": ["Spin–orbit coupling doesn't change the gap in r²SCAN on this structure, and so is taken not to change HSE06's.", "The remaining notes are on the crystal's structure and ground state.", "The crystal lies 32 meV per atom above another structure of this formula, a measured one (COD 9013413) in space group I4/mmm."], "on_the_method": {"known_error": "In our tests on crystals other than halides to which it gave 4 to 6 eV, HSE06 missed 14 measured band gaps by 0.4 eV on average, nearly always too narrow, and 28 edges of absorption by as much, either way."}}, "run_times": {"this_property": ["HSE06 single point with band energies (6 atoms, 63 k-points, bands at 5 k-points): 6 s on 16 vCPUs (AMD EPYC).", "r²SCAN+SOC single point with band energies (6 atoms, 96 k-points, with a search for the band edges over many further k-points): 7 s on 16 vCPUs (AMD EPYC).", "Together these used 3.5 vCPU-minutes.", "Of these, the runs added for a study of the band edges with spin–orbit coupling (methods run: r²SCAN+SOC) used 1.9 vCPU-minutes.", "A calculation may also rest on runs that weren't added for it."]}}